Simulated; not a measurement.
{"formula": "BaSe2", "space_group": "Cm", "property": "spin–orbit splittings at the band edges", "method": {"name": "r²SCAN with spin–orbit coupling", "program": "dft", "known_error": "In our tests on 11 semiconductors with no atom heavier than tellurium, r²SCAN's split-off energies were typically 5% under the measured ones (in Carrier and Wei, arXiv:cond-mat/0403409), while its gaps are usually too narrow, and its spin splittings have had only one test against measurement (Sakano et al., arXiv:1205.3005)."}, "notes": ["The bands, and so the gap, were made self-consistent with spin–orbit coupling, with no atom moved.", "Coordinates of k are in the reciprocal axes of the conventional cell.", "The remaining notes are on the crystal's structure and ground state.", "The gap in r²SCAN+rVV10 is typically 20 to 30% too narrow, by our tests."], "structure": {"cell": {"a": 10.254, "b": 4.989, "c": 8.947, "beta": 110.71}, "sites": [["Ba", "2a", 0, 0, 0], ["Ba", "2a", 0.3301, 0, 0.4457], ["Se", "2a", -0.0054, 0, 0.3878], ["Se", "2a", 0.3116, 0, 0.7959], ["Se", "2a", 0.5499, 0, 0.805], ["Se", "2a", 0.7694, 0, 0.1655]], "relaxed_in": "r²SCAN+rVV10", "starting_structure": "a calculated one from the Alexandria database"}, "values": {"r²SCAN_gap_without_the_coupling_eV": 1.39, "r²SCAN_gap_with_the_coupling_eV": 1.38, "valence_top_at": "zone-boundary point k = (1, 0, −0.5)", "conduction_bottom_at": "zone-boundary point k = (1, 0, 0)", "valence_spin_splitting_meV": 0, "valence_spin_splitting_coefficient_α_eV_Å": 0.13, "conduction_spin_splitting_meV": 0, "conduction_spin_splitting_coefficient_α_eV_Å": 0.06}, "ground_state": {"method": "r²SCAN+rVV10", "program": "dft", "energy_above_hull_meV_per_atom": 145, "magnetic_order": "none"}, "notes_on_the_results": {"notes": ["Without the coupling, neither edge is a threefold level that lies clear of the other bands, so no split-off energy is given.", "Spins at the valence edge: the band's two branches lie within 1 meV of each other. Near the zone-boundary point k = (1, 0, −0.5) they part by 2αk, with a linear coefficient α of 0.13 eV Å along [0 1 0] and next to nothing across it. The spins keep mostly to one axis, roughly along [1 0 0]. Their component along it makes up 100% of their squared length, with each direction of k weighted by its splitting squared. Rashba's pattern makes up 56% of the spins' squared length, with the same weights.", "Spins at the conduction edge: the band's two branches lie within 1 meV of each other. Near the zone-boundary point k = (1, 0, 0) they part by 2αk, with a linear coefficient α of 0.06 eV Å roughly along [1 0 3], under 0.05 along [0 1 0], and next to nothing at right angles to both. The spins circle round the point at right angles to k, in Rashba's pattern. Their component along any one axis makes up at most 82% of their squared length, with each direction of k weighted by its splitting squared. Rashba's pattern makes up 88% of the spins' squared length, with the same weights.", "The remaining notes are on the crystal's structure and ground state.", "Another structure of this formula, a measured one (COD 7221479) in space group C2/c, lies 135 meV per atom below the crystal."]}, "run_times": {"this_property": ["r²SCAN single point, 2 runs (6 atoms): 5 s (64 k-points) and 8 s (192 k-points) on 4 vCPUs (AMD EPYC).", "r²SCAN single point with band energies, 2 runs (6 atoms, 64 k-points): 5 s (bands at 20 k-points) and 11 s (bands at 98 k-points) on 4 vCPUs (AMD EPYC).", "r²SCAN+SOC single point with band energies (6 atoms, 64 k-points, with a search for the band edges over many further k-points): 44 s on 16 vCPUs (Intel Xeon).", "Together these used 14 vCPU-minutes."]}}